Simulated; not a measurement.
{"formula": "La3Pt8Ag", "space_group": "R3m", "property": "orbital make-up of the electronic states", "method": {"name": "r²SCAN, with Löwdin's projections of the states", "program": "our DFT code", "known_error": "In our tests on 61 crystals, our DFT code and VASP agreed within 0.05 eV on a centre and 1 point on a share nine times in ten, but another choice of orbitals often changes a share by 10 to 60% of itself, and typically moves a centre by 0.1 eV, or by 0.3 for an early metal's d and 0.7 for a metal's p."}, "notes": ["Our DFT code projects the states on free atoms' orbitals, made orthogonal by Löwdin's method, and our own script averages over energy, so counts and shares are approximate.", "A shell's centre is the mean energy of the middle 80% of its filled states, over all its element's atoms, and its marks are the means around their 10% and 90% points. Its count includes its share of the bonds, so a formally empty shell has one too.", "Energies are from the Fermi level, and states are counted down to −12 eV, or −17 for La 5d. A shell may have gaps between its marks, so its centre is a mean and needn't be a level. Weight in a distant band can pull a mark far out, and the centre too.", "Densities of states are of both spins, and are converged to about 5%, except beside narrow peaks and in dips. Those at the Fermi level are averaged over about 0.1 eV, so beside a steep edge they take in its tail.", "The rest of the states lies in shells that aren't named, such as most elements' outer s, or in no orbital, as between the atoms. Most metals' empty p shells aren't projected on, so their neighbours' counts and shares take in part of that weight.", "The d shell of La is wide enough to take in part of the neighbours' states, so its weight in the filled states and at the Fermi level can be too high.", "The f shell of La is empty in the free atom, so its count is mixed in from other states, and its weight in the filled states and at the Fermi level depends much on the projection.", "These states are calculated without spin–orbit coupling, which would split Pt 5d."], "structure": {"cell": {"a": 5.466, "c": 26.9}, "sites": [["La", "3a", 0, 0, 0], ["La", "3a", 0, 0, 0.1296], ["La", "3a", 0, 0, 0.5167], ["Pt", "3a", 0, 0, 0.3187], ["Pt", "3a", 0, 0, 0.8192], ["Pt", "9b", 0.1671, 0.8329, 0.4023], ["Pt", "9b", 0.1679, 0.8321, 0.9026], ["Ag", "3a", 0, 0, 0.6371]], "relaxed_in": "r²SCAN", "starting_structure": "a calculated one from the Alexandria database"}, "values": {"filled_shells": {"La 5d": {"electrons_per_atom": 2.2, "centre_eV": -3.36, "lower_mark_eV": -5.9, "upper_mark_eV": -0.5}, "La 4f": {"electrons_per_atom": 0.2, "centre_eV": -2.59, "lower_mark_eV": -5.0, "upper_mark_eV": -0.5}, "Pt 5d": {"electrons_per_atom": 8.9, "centre_eV": -3.36, "lower_mark_eV": -5.4, "upper_mark_eV": -1.4}, "Ag 4d": {"electrons_per_atom": 9.8, "centre_eV": -4.44, "lower_mark_eV": -5.3, "upper_mark_eV": -3.0}}, "states_at_the_fermi_level_per_eV_per_atom": 0.57, "mean_states_per_eV_per_atom_in_ranges_from_the_fermi_level": {"−1.5 to 0 eV": 0.57, "−0.3 to 0 eV": 0.46, "0 to 0.3 eV": 0.45, "0 to 1.5 eV": 0.47}, "shares_at_the_fermi_level_percent": {"Pt 5d": 50, "La 5d": 20, "La 4f": 3, "the rest": 27}, "states_at_the_fermi_level_per_eV_per_atom_of_its_element": {"La 5d": 0.47, "La 4f": 0.06, "Pt 5d": 0.43, "Ag 4d": 0.029}}, "ground_state": {"method": "r²SCAN", "program": "our DFT code", "energy_above_hull_meV_per_atom": 0, "magnetic_order": "none"}, "notes_on_the_results": {"notes": ["Within 1.5 eV of the Fermi level the density of states, per eV and atom and averaged over about 0.1 eV, is highest (1.23) at the lower end of that range. Within 1.5 eV of the Fermi level it is lowest (0.27) at +0.35 eV."]}, "run_times": {"this_property": ["Our DFT code, r²SCAN single point with density of states (12 atoms, 8×8×8 k-mesh, 14×14×14 k-mesh for the density of states): 2.0 min on 16 vCPUs (Intel Xeon)."]}}